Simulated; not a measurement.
{"what": "Modifying a surface, as before an etch: added HCl, on bare α-MoO₃(010)", "coverage": "1 HCl molecule in the cell, which is 0.8 per nm², or 1/9 for each (1×1) cell of the unreconstructed face", "series": "The coverage changes, through 1, 2, 4, 7, 9 and 14 in the cell.", "method": "Plane-wave PAW DFT in our DFT code, with a smooth cutoff centred on 570 eV, a Γ-centred 2×2 mesh, a dipole correction, and Gaussian smearing of 0.02 eV, extrapolated to zero. Slabs and gases were relaxed in r²SCAN+rVV10. RPBE, rev-vdW-DF2 and HSE06 are single points on the r²SCAN+rVV10 structures and lattice, and of those only rev-vdW-DF2 has dispersion. The cell keeps the untreated lattice, so a modified layer can be strained. Energies have no zero-point, thermal or spin–orbit terms, and none is a barrier. Each slab's energy had a search for lower electronic states, spin-polarised ones included (a lighter one in HSE06). Each gas is the lowest of a few shapes, in each functional's own lowest spin, which needn't be the measured ground state.", "starting_surface": "Mo₁₈O₅₄, over 129.2 Å². The slab was cut from the bulk crystal, with one double layer of octahedra, of which the lower Mo and two in three of their O are held. The face's indices are those of the setting Pbnm. The slab is one sheet, which is too thin for a step that removes Mo.", "search": "Basin hopping with short anneals, on the learned potentials PET-MAD-XS and PET-MAD-S (1.6), which have no spin, tried 3,976 structures, with the added atoms on the surface, in its bonds and beneath it. The lowest structures with other added elements were also tried here, first on a learned potential. The surface's own atoms could move, but none was added or lost. A structure didn't count if a molecule had come off (but for a hydride that hydrogen bonds hold), if two like added atoms had bonded, if one lay among the held atoms, or if it stood over 6 Å above the starting top. DFT calculated 12 of them and relaxed 12, with PET-MAD-S choosing the optimiser's steps. The lowest in this cell needn't be the real surface's form, nor one that it can reach.", "known_errors": "This surface's values haven't been checked against measurements. On elemental metals, r²SCAN+rVV10 overbound 14 measured adatoms by a mean 12% of their bonds (0.41 eV), and RPBE erred by 5%. Against nine measured enthalpies of reactions among main-group gases, the bare electronic energies were off by a mean 2% (0.16 eV) in r²SCAN+rVV10, 8% in RPBE, 5% in rev-vdW-DF2 and 2% in HSE06. Against four of tungsten's fluorides, which also lack spin–orbit coupling, r²SCAN+rVV10 overbound by a mean 7% (0.9 eV). Removal energies haven't been checked against measurements, and aren't etch rates. They can jump by several eV between coverages, with how well the hole heals. Of about 1,600 whose remaining atoms another calculation also reached, a fifth were over 10% lower with the rest in its lowest known form. RPBE's removal energies can be far below the others'. In one test each on Si, TiN and HfO₂, relaxing the slabs in RPBE at its own volume raised them by 1, 5 and 19% (up to 0.65 eV), which closed under a fifth of that difference. A second search, twice as hard and from another seed, ended over 0.05 eV a cell above or below the first in 3 of 78 plain overlayers, and in 33 of 76 rebuilt layers. Those 33 differed by a median 3% of the mean reaction energy (0.04 eV), and four by over 10%. On the same structures and one k-point, VASP differed from our DFT code by a mean 0.7% in both 173 reaction energies (0.01 eV) and 100 removal energies (0.03 eV).", "lowest_structure_in_r²SCAN+rVV10": "The added atoms lie on the surface, and break none of its back bonds. Still whole: 1 of the 1 HCl.", "reaction_energies_eV (negative is downhill)": [{"reaction": "HCl(g) → HCl(surface, split or whole)", "mean_from_the_starting_surface": {"r²SCAN+rVV10": -0.19, "RPBE": 0.14, "rev-vdW-DF2": -0.14, "HSE06": 0.01}, "methods_on_its_sign": "they disagree, though the two with dispersion agree"}], "the_modified_layer": {"about": "All in r²SCAN+rVV10, as means over each group. For the surface's own atoms, two numbers are the values before and after the modification. Bonds are judged by distance. A back bond joins two of the starting surface's atoms, other than H and terminal groups, and counts as broken once it's 25% longer or another atom has gone into it. ICOHP (more negative for a stronger covalent bond, and not a bond energy) and the bond order ICOBI come from our DFT code's own, still provisional projection, and compare only between bonds of the same elements. Bader's charges are left out where their basins are in doubt. Löwdin's depend on the projection, and show only trends.", "added_atoms": [{"atoms": "1 Cl, bonded to 1 H", "height_over_those_Å": 0.13, "Bader_charge_e": -0.3, "Löwdin_charge_e": -0.18, "Cl–H": {"length_Å": 1.283, "ICOHP_eV": -7.9, "ICOBI": 0.9}}, {"atoms": "1 H, bonded to 1 Cl", "height_over_those_Å": -0.13, "Bader_charge_e": 0.32, "Löwdin_charge_e": 0.27, "H–Cl": {"length_Å": 1.283, "ICOHP_eV": -7.9, "ICOBI": 0.9}}], "lowest_and_highest_added_atom_over_the_starting_top_Å": [1.57, 1.7], "mean_distance_to_the_nearest_like_added_atom_Å": {"Cl": 11.04, "H": 11.04}, "broken_back_bonds_in_the_cell": 0, "held_by_hydrogen_bonds_alone": {"HCl": 1}}, "levels_eV": {"about": "The edges are the highest filled and lowest empty levels on the mesh, from the vacuum over the top face. The whole slab's are often states of its untreated back, so the upper half's take only levels with a third or more of their weight above about the starting slab's middle, and can jump by 1 eV or more as a level crosses that share. They are a thin slab's, which may be surface states, and aren't the bulk's ionisation energy or electron affinity.", "edges": {"r²SCAN+rVV10": {"before": {"whole_slab": [-8.9, -6.58], "upper_half": [-8.9, -6.58]}, "after": {"whole_slab": [-8.47, -6.6], "upper_half": [-8.47, -6.6]}}, "HSE06": {"before": {"whole_slab": [-9.62, -6.35], "upper_half": [-9.62, -6.35]}, "after": {"whole_slab": [-9.16, -6.37], "upper_half": [-9.16, -6.37]}}}, "rise_of_the_vacuum_level_over_the_held_atoms'_potential": {"r²SCAN+rVV10": 0.02, "RPBE": 0.02, "rev-vdW-DF2": 0.01, "HSE06": 0.03}}, "other_structures": {"others_that_r²SCAN+rVV10_relaxed_to_within_0.01_to_0.2_eV_a_cell": 1, "some_with_other_sites_or_bonds (which needn't be the next lowest)": [{"r²SCAN+rVV10_energy_above_this_one_eV_a_cell": 0.63, "added_atoms": "1 Cl bonded to 1 Mo; 1 H bonded to 1 O. Broken bonds of the surface's own: 0."}, {"r²SCAN+rVV10_energy_above_this_one_eV_a_cell": 0.69, "added_atoms": "1 Cl bonded to 1 Mo; 1 H bonded to 1 O. Broken bonds of the surface's own: 2."}]}, "structure": {"about": "Relaxed in r²SCAN+rVV10, in Cartesian Å, and without its 36 deepest atoms.", "cell": [[11.036, 0.0, 0.0], [0.0, 11.71, 0.0], [0.0, 0.0, 26.0]], "added": ["Cl 2.80 2.03 9.92", "H 1.87 2.90 9.79"], "others": ["O 0.88 4.06 8.24", "O 4.65 4.10 8.23", "O 4.64 0.08 8.23", "O 8.28 4.03 8.22", "O 8.27 7.94 8.22", "O 0.85 0.08 8.22", "O 4.59 7.93 8.22", "O 8.27 0.13 8.22", "O 0.92 7.93 8.22", "Mo 4.60 0.29 6.57", "Mo 4.60 4.20 6.57", "Mo 0.91 0.29 6.57", "Mo 0.91 4.20 6.57", "Mo 8.27 4.19 6.56", "Mo 8.27 8.10 6.56", "Mo 8.27 0.29 6.56", "Mo 4.59 8.09 6.56", "Mo 0.91 8.10 6.56", "O 4.60 2.03 6.38", "O 0.91 2.03 6.38", "O 8.27 5.93 6.34", "O 8.27 9.83 6.34", "O 8.27 2.03 6.34", "O 4.59 9.83 6.33", "O 0.91 9.83 6.33", "O 0.91 5.93 6.33", "O 4.59 5.93 6.31", "O 2.75 3.89 6.06", "O 2.75 11.71 6.05", "O 6.43 7.80 6.03", "O 10.11 7.80 6.03", "O 10.11 3.90 6.03", "O 6.43 3.90 6.03", "O 2.75 7.80 6.02", "O 6.43 11.71 6.02", "O 10.11 11.70 6.01"]}, "run_times": ["r²SCAN+rVV10 relaxation of the starting surface in our DFT code, with other functionals' single points (72 atoms): 564 s on 16 vCPUs (AMD EPYC).", "r²SCAN+rVV10 relaxations of a gas in our DFT code, with other functionals' single points (2 atoms): 291 s on 8 vCPUs (AMD EPYC).", "relaxations with the treatment undone, on the learned potential PET-MAD-S (1.6): 23 s on 16 vCPUs (Intel Xeon 6975P-C).", "HSE06 single points in our DFT code, from r²SCAN+rVV10's states (72 atoms): 723 s on 32 vCPUs (AMD EPYC 9755).", "basin hopping on the learned potentials PET-MAD-XS and PET-MAD-S (1.6), 2 runs (74 atoms): 947 to 1,036 s each on 16 vCPUs (AMD EPYC).", "r²SCAN+rVV10 relaxations of a coverage's candidates in our DFT code, with other functionals' single points, 2 runs (74 atoms): 591 to 1,849 s each on 16 vCPUs (AMD EPYC, AMD EPYC 9755).", "relaxations with a learned potential, and not DFT, 3 runs (74 atoms): 2 s each on one shared H100.", "a look for atoms to remove, on the learned potential PET-MAD-S (1.6): 1 s on 16 vCPUs (AMD EPYC 9755).", "HSE06 single points in our DFT code, from r²SCAN+rVV10's states (74 atoms): 35 s on one H100."]}